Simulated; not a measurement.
{"material": "amorphous SiO₂/largely crystalline HfO₂ with an oxide layer of 75% Ta and 25% Sr", "family": "dipole layers between amorphous silica and largely crystalline hafnia", "design": {"dopant": "Ta", "codopant": "Sr", "share": 25}, "added_cations_1e14_per_cm2": {"Sr": 1.81, "Ta": 5.44}, "method": "Learned potentials made this structure. NEP89 quenched the two films, and PET-MAD relaxed them, and then, with every mass set to 25 u, melted the middle of the stack at 5000 K, held it at 3200 K for 4.5 ps, cooled it to 1400 K in 9 ps and then to 100 K, and relaxed it. r²SCAN at 500 eV (PAW, Γ point, dipole correction) then relaxed it for up to 12 steps, towards 0.12 eV/Å. Atoms tagged 0 stayed where the potentials put them, and those tagged 2 moved as one body. The undoped stacks' and crystalline oxides' values were calculated beforehand in the DFT code, with the same PAW files. A threshold shift is the vacuum step of a blank, which is the same stack with a layer of HfO₂, less this stack's.", "check_against_measurements": "This method missed its check: for six elements, differences between mean shifts were 0.32 V off, where 0.25 was allowed and predicting no change gives 0.44. That supports a large change's direction, and not its size. The other quantities are unchecked. Measured with Sr alone, in other stacks: the most negative of five caps of unknown dose (Kirsch et al., Applied Physics Letters, 2008), whose shifts were 0.25 to 0.6 V in size (Sivasubramani et al., VLSI Symposium 2007).", "limits": "There is no silicon channel, gate metal or fixed charge, and the layer was put at the interface by hand. The potentials have no explicit long-range electrostatics. PET-MAD's energies favour large dipoles more than r²SCAN's do, so it probably exaggerates differences between layers. The slab's free faces can set its gap. The melt's height is fixed by an assumed volume for each oxide, which the added thickness mostly repeats.", "note": "This is one small glass. Its step scatters from glass to glass by 0.6 to 1.2 V, depending on the layer, so only the mean of many is a prediction. A state's shares are as the DFT code divides it among the atoms, and another division would give other shares.", "zero_of_the_shifts": "The blank only adds HfO₂ to HfO₂, which should shift nothing, yet its vacuum step lies 0.26 ± 0.05 V from that of the stack with no layer, for an unknown cause. So the zero of these shifts is unsure by about that much, and those from the blank were mostly more negative than the measured ones.", "threshold_shift_of_all_cells_V": {"mean": -0.465, "standard_error": 0.065, "cells": 127, "mean_from_the_stack_with_no_layer": -0.205}, "r2SCAN": {"vacuum_step_hafnia_less_silica_eV": -0.597, "slab_gap_eV": 3.565, "highest_filled_state_shares": {"O": 0.96, "Si": 0.0, "Hf": 0.01, "Sr": 0.01, "Ta": 0.01}, "lowest_empty_state_shares": {"O": 0.34, "Si": 0.02, "Hf": 0.02, "Sr": 0.0, "Ta": 0.62}, "threshold_shift_V": -1.079, "largest_force_left_eV_per_angstrom": 0.075, "dopants": {"Sr": {"effective_coordination_number": 3.76, "oxygen_bond_angstrom": 2.45, "share_of_its_oxygens_on_Si": 0.29, "share_of_its_oxygens_on_Hf": 0.29}, "Ta": {"effective_coordination_number": 4.53, "oxygen_bond_angstrom": 1.913, "share_of_its_oxygens_on_Si": 0.21, "share_of_its_oxygens_on_Hf": 0.5}}, "Si_O_Si_bridges": 45, "oxygens_on_one_Si": 6, "O_O_bonds": 0}, "structure_from_the_learned_potentials": {"cell_angstrom": [10.5, 10.5, 30.0], "elements": "O O O O Si O O Si Si Si O O Si O O O O Si Si O O O O O Si Si O Si O O O O O Si Si Si O Si Si Si Si O O O O O O Si O O O O O O O O O O Si Si Si O O Si O O Si O O O Si O O O Hf O O Hf O O O Hf O O Hf O Hf Hf O O O O Hf Hf Hf O O O Hf Hf O O O O O O O Hf Hf Hf Hf O O Hf Hf O O O O Hf O O Hf Hf O Hf O Hf O O O Hf O O O O O O Hf O O O O O O O Sr Sr O Ta O O O Ta O Ta O Ta O O O Ta O O O O O Ta O", "tags": "0100101111100111011011101001101010000000011100100110101000010000011011102121121212222122211211122112222222111111122211111211211212121212222212111111111111111111111111111", "positions_angstrom": [[6.782, 2.084, 7.631], [8.959, 8.406, 10.716], [2.41, 1.189, 8.428], [6.141, 0.869, 5.392], [0.638, 6.599, 12.315], [6.708, 7.78, 6.66], [4.98, 7.736, 12.266], [10.32, 0.879, 11.662], [10.492, 5.249, 9.923], [4.677, 9.12, 13.091], [3.086, 4.475, 12.031], [4.824, 8.987, 5.512], [7.979, 6.825, 7.078], [5.119, 2.433, 12.159], [4.483, 6.227, 10.019], [0.781, 6.478, 10.681], [10.348, 5.186, 8.313], [2.366, 0.435, 9.87], [8.325, 7.133, 9.964], [9.706, 1.882, 8.034], [1.243, 0.999, 10.884], [4.916, 8.789, 14.672], [8.945, 5.655, 10.323], [5.014, 4.557, 7.828], [5.136, 1.008, 11.302], [10.426, 5.354, 6.698], [1.465, 5.712, 6.246], [1.521, 3.973, 12.098], [2.129, 9.378, 9.476], [2.702, 5.34, 8.524], [0.704, 3.933, 10.644], [10.083, 3.88, 6.141], [9.744, 1.724, 12.824], [9.359, 0.531, 8.868], [7.016, 2.098, 6.018], [4.957, 0.007, 6.12], [5.346, 5.989, 5.57], [6.513, 0.741, 8.488], [1.21, 9.049, 8.152], [5.143, 7.518, 6.18], [9.977, 2.309, 6.487], [6.819, 7.023, 10.534], [9.74, 7.27, 12.846], [0.735, 5.113, 12.943], [9.336, 6.486, 6.202], [7.905, 10.429, 8.507], [3.728, 0.637, 10.668], [2.366, 6.455, 7.397], [0.948, 1.643, 6.152], [5.501, 10.394, 12.446], [6.158, 1.071, 10.051], [7.331, 5.355, 7.267], [7.957, 9.372, 13.091], [8.602, 1.874, 5.678], [4.392, 3.622, 10.074], [1.222, 7.476, 7.942], [6.362, 3.542, 5.618], [3.753, 7.246, 7.043], [2.174, 0.802, 6.832], [5.461, 6.578, 11.245], [5.979, 4.816, 6.548], [10.334, 9.829, 8.427], [5.356, 10.391, 7.717], [4.13, 4.898, 9.145], [1.809, 9.721, 6.804], [1.822, 7.556, 12.805], [4.543, 3.882, 11.677], [3.577, 0.885, 6.012], [9.271, 0.792, 10.442], [5.574, 5.129, 12.093], [9.083, 8.675, 12.31], [8.545, 7.534, 8.398], [7.719, 5.606, 22.782], [0.606, 4.483, 19.22], [2.467, 6.726, 23.079], [2.446, 7.188, 20.935], [3.97, 1.854, 18.727], [9.469, 1.474, 23.08], [9.405, 9.449, 20.625], [7.717, 8.133, 22.59], [7.583, 4.743, 18.291], [4.217, 4.142, 24.179], [4.209, 2.885, 22.596], [5.967, 8.098, 24.542], [2.467, 1.477, 23.08], [5.613, 4.429, 16.778], [5.969, 6.724, 23.074], [4.216, 9.391, 24.177], [2.47, 5.292, 24.608], [2.475, 1.729, 20.92], [3.864, 9.913, 19.537], [0.714, 8.132, 22.592], [7.724, 8.21, 20.447], [4.401, 8.206, 20.512], [4.17, 2.925, 20.524], [5.97, 5.29, 24.602], [0.715, 2.883, 22.597], [6.088, 9.43, 20.547], [5.779, 0.387, 19.095], [5.968, 1.475, 23.078], [9.468, 2.847, 24.55], [2.465, 8.099, 24.548], [5.967, 0.039, 24.605], [2.468, 0.041, 24.606], [4.217, 0.36, 22.786], [7.717, 2.882, 22.594], [4.654, 4.462, 19.281], [0.609, 3.51, 17.38], [9.658, 0.516, 19.361], [0.872, 3.017, 20.556], [5.916, 5.913, 18.358], [7.698, 7.622, 15.679], [6.164, 1.954, 17.602], [0.717, 9.388, 24.177], [7.718, 9.387, 24.175], [9.468, 0.037, 24.607], [7.805, 10.407, 18.821], [4.117, 7.006, 18.925], [7.271, 7.514, 18.62], [2.439, 0.472, 18.458], [9.457, 6.952, 20.89], [7.718, 0.358, 22.788], [2.579, 5.596, 19.28], [4.134, 3.162, 17.088], [9.467, 8.096, 24.545], [0.528, 8.119, 20.445], [2.557, 4.294, 20.803], [7.719, 4.141, 24.175], [5.744, 1.662, 20.748], [9.466, 5.29, 24.604], [2.62, 4.422, 17.575], [0.718, 4.139, 24.181], [3.148, 9.638, 13.112], [5.966, 2.85, 24.546], [0.594, 8.354, 15.124], [0.718, 0.356, 22.787], [0.72, 5.605, 22.788], [2.466, 2.849, 24.552], [9.469, 6.724, 23.075], [4.209, 8.135, 22.592], [9.668, 1.767, 20.872], [4.216, 5.608, 22.787], [1.767, 2.628, 12.934], [0.82, 1.862, 18.863], [0.61, 3.324, 15.342], [10.496, 9.735, 12.346], [6.598, 5.709, 14.848], [7.8, 1.1, 14.048], [1.193, 7.108, 18.746], [7.836, 8.867, 16.962], [0.162, 5.598, 16.674], [7.659, 3.477, 15.372], [1.414, 0.414, 14.598], [4.295, 8.455, 16.454], [8.108, 10.408, 16.051], [7.519, 3.227, 17.184], [9.716, 8.44, 17.487], [1.372, 9.222, 13.713], [6.006, 6.896, 20.901], [3.121, 9.929, 16.933], [0.943, 9.849, 19.292], [1.957, 2.216, 14.813], [5.736, 9.418, 17.416], [5.321, 6.868, 16.664], [2.614, 7.43, 16.455], [9.24, 2.538, 17.647], [3.742, 2.855, 15.115], [0.681, 7.322, 16.858], [2.126, 1.955, 16.848]]}, "structure_after_r2SCAN": {"cell_angstrom": [10.5, 10.5, 30.0], "elements": "O O O O Si O O Si Si Si O O Si O O O O Si Si O O O O O Si Si O Si O O O O O Si Si Si O Si Si Si Si O O O O O O Si O O O O O O O O O O Si Si Si O O Si O O Si O O O Si O O O Hf O O Hf O O O Hf O O Hf O Hf Hf O O O O Hf Hf Hf O O O Hf Hf O O O O O O O Hf Hf Hf Hf O O Hf Hf O O O O Hf O O Hf Hf O Hf O Hf O O O Hf O O O O O O Hf O O O O O O O Sr Sr O Ta O O O Ta O Ta O Ta O O O Ta O O O O O Ta O", "tags": "0100101111100111011011101001101010000000011100100110101000010000011011102121121212222122211211122112222222111111122211111211211212121212222212111111111111111111111111111", "positions_angstrom": [[6.782, 2.084, 7.631], [9.045, 8.417, 10.703], [2.41, 1.189, 8.428], [6.141, 0.869, 5.392], [0.705, 6.659, 12.271], [6.708, 7.78, 6.66], [5.071, 7.742, 12.273], [10.365, 0.912, 11.652], [10.517, 5.254, 9.926], [4.875, 9.139, 13.11], [3.151, 4.572, 12.037], [4.824, 8.987, 5.512], [7.979, 6.825, 7.078], [5.132, 2.452, 12.131], [4.529, 6.239, 9.99], [0.811, 6.499, 10.638], [10.348, 5.186, 8.313], [2.399, 0.424, 9.864], [8.372, 7.151, 9.971], [9.706, 1.882, 8.034], [1.288, 0.997, 10.877], [5.248, 8.892, 14.67], [8.975, 5.667, 10.337], [5.014, 4.557, 7.828], [5.164, 1.029, 11.287], [10.426, 5.354, 6.698], [1.465, 5.712, 6.246], [1.594, 4.02, 12.107], [2.147, 9.372, 9.463], [2.702, 5.34, 8.524], [0.755, 3.957, 10.656], [10.083, 3.88, 6.141], [9.816, 1.825, 12.774], [9.359, 0.531, 8.868], [7.016, 2.098, 6.018], [4.957, 0.007, 6.12], [5.346, 5.989, 5.57], [6.513, 0.741, 8.488], [1.21, 9.049, 8.152], [5.143, 7.518, 6.18], [9.977, 2.309, 6.487], [6.864, 7.067, 10.527], [9.797, 7.293, 12.838], [0.812, 5.183, 12.925], [9.336, 6.486, 6.202], [7.905, 10.429, 8.507], [3.762, 0.599, 10.668], [2.366, 6.455, 7.397], [0.948, 1.643, 6.152], [5.617, 10.425, 12.398], [6.17, 1.114, 10.029], [7.331, 5.355, 7.267], [7.98, 9.356, 13.048], [8.602, 1.874, 5.678], [4.351, 3.619, 10.072], [1.222, 7.476, 7.942], [6.362, 3.542, 5.618], [3.753, 7.246, 7.043], [2.174, 0.802, 6.832], [5.511, 6.59, 11.222], [5.979, 4.816, 6.548], [10.334, 9.829, 8.427], [5.356, 10.391, 7.717], [4.13, 4.898, 9.145], [1.809, 9.721, 6.804], [1.866, 7.674, 12.672], [4.577, 3.912, 11.668], [3.577, 0.885, 6.012], [9.302, 0.801, 10.441], [5.658, 5.126, 12.021], [9.161, 8.708, 12.298], [8.545, 7.534, 8.398], [8.291, 5.719, 22.724], [1.177, 4.601, 19.172], [3.04, 6.838, 23.021], [3.042, 7.284, 20.865], [4.492, 2.053, 18.648], [10.042, 1.587, 23.022], [9.888, 9.499, 20.512], [8.289, 8.245, 22.532], [8.062, 4.843, 18.144], [4.79, 4.254, 24.121], [4.781, 2.998, 22.538], [6.54, 8.211, 24.484], [3.039, 1.589, 23.022], [6.064, 4.501, 16.658], [6.542, 6.837, 23.016], [4.789, 9.504, 24.119], [3.042, 5.404, 24.551], [3.036, 1.842, 20.829], [4.443, 10.097, 19.553], [1.287, 8.245, 22.535], [8.271, 8.168, 20.402], [4.976, 8.351, 20.439], [4.736, 3.082, 20.454], [6.543, 5.403, 24.544], [1.288, 2.995, 22.54], [6.716, 9.511, 20.394], [6.356, 0.522, 19.026], [6.541, 1.587, 23.021], [10.041, 2.96, 24.492], [3.037, 8.211, 24.49], [6.54, 0.151, 24.547], [3.041, 0.153, 24.548], [4.789, 0.472, 22.729], [8.289, 2.995, 22.537], [5.192, 4.716, 19.307], [1.102, 3.65, 17.337], [10.192, 0.589, 19.331], [1.42, 3.116, 20.503], [6.422, 6.016, 18.21], [8.318, 7.664, 15.706], [6.644, 2.028, 17.417], [1.29, 9.5, 24.12], [8.291, 9.499, 24.118], [10.041, 0.15, 24.549], [8.361, 10.669, 18.662], [4.654, 7.253, 18.756], [7.784, 7.586, 18.549], [2.98, 0.628, 18.506], [10.036, 7.024, 20.846], [8.291, 0.47, 22.73], [3.14, 5.706, 19.227], [4.602, 3.204, 16.897], [10.039, 8.208, 24.487], [1.087, 8.231, 20.408], [3.101, 4.398, 20.746], [8.292, 4.253, 24.117], [6.302, 1.803, 20.653], [10.039, 5.402, 24.546], [3.185, 4.506, 17.517], [1.291, 4.252, 24.124], [3.341, 9.633, 13.182], [6.539, 2.962, 24.489], [0.928, 8.392, 15.112], [1.291, 0.468, 22.729], [1.292, 5.717, 22.731], [3.039, 2.962, 24.494], [10.042, 6.836, 23.018], [4.782, 8.247, 22.535], [10.229, 1.846, 20.837], [4.789, 5.721, 22.73], [1.914, 2.659, 12.89], [1.305, 1.977, 18.802], [1.138, 3.533, 15.298], [10.528, 9.798, 12.373], [7.202, 5.86, 14.717], [7.919, 1.133, 14.017], [1.714, 7.212, 18.727], [8.343, 8.99, 16.915], [0.608, 5.717, 16.702], [8.098, 3.574, 15.221], [1.586, 0.509, 14.557], [4.746, 8.514, 16.5], [8.626, 10.457, 15.901], [7.99, 3.328, 17.03], [10.23, 8.628, 17.549], [1.537, 9.315, 13.675], [6.537, 7.004, 20.864], [3.652, 10.034, 17.01], [1.527, 9.97, 19.348], [2.321, 2.264, 14.762], [6.284, 9.493, 17.356], [5.838, 6.951, 16.506], [3.043, 7.549, 16.434], [9.746, 2.738, 17.484], [4.151, 2.837, 14.941], [1.126, 7.437, 16.872], [2.584, 2.026, 16.77]]}, "run_times": ["melt and quench of 2 cells with the learned potential PET-MAD, 64 runs (169 atoms): 2,132 to 3,980 s each on 4 vCPUs (AMD EPYC, Intel Xeon).", "r²SCAN relaxation, 128 runs (169 atoms): 130 to 752 s each on 16 vCPUs (AMD EPYC, Intel Xeon).", "HSE06 single point, 4 runs (169 atoms): 419 to 652 s each on 16 vCPUs (AMD EPYC)."]}